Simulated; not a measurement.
{"formula": "Sr2Mg17", "space_group": "R-3m", "property": "orbital make-up of the electronic states", "method": {"name": "r²SCAN, with Löwdin's projections of the states", "program": "our DFT code", "known_error": "In our tests on 61 crystals, our DFT code and VASP agreed within 0.05 eV on a centre and 1 point on a share nine times in ten, but another choice of orbitals often changes a share by 10 to 60% of itself, and typically moves a centre by 0.1 eV, or by 0.3 for an early metal's d and 0.7 for a metal's p."}, "notes": ["Our DFT code projects the states on free atoms' orbitals, made orthogonal by Löwdin's method, and our own script averages over energy, so counts and shares are approximate.", "Densities of states are of both spins, and are converged to about 5%, except beside narrow peaks and in dips. Those at the Fermi level are averaged over about 0.1 eV, so beside a steep edge they take in its tail.", "The empty d shell of Sr is projected on for the shares, and not for the counts.", "The d shell of Sr is wide enough to take in part of the neighbours' states, so its weight at the Fermi level can be too high."], "caution": "Some of these results are doubtful; see the notes after them.", "values": {"states_at_the_fermi_level_per_eV_per_atom": 0.46, "mean_states_per_eV_per_atom_in_ranges_from_the_fermi_level": {"−1.5 to 0 eV": 0.47, "−0.3 to 0 eV": 0.49, "0 to 0.3 eV": 0.42, "0 to 1.5 eV": 0.4}, "shares_at_the_fermi_level_percent": {"Sr 4d": 26, "the rest": 74}, "states_at_the_fermi_level_per_eV_per_atom_of_its_element": {"Sr 4d": 1.13}}, "structure": {"cell": {"a": 10.5, "c": 15.373}, "sites": [["Sr", "6c", 0, 0, 0.338], ["Mg", "6c", 0, 0, 0.0986], ["Mg", "9d", 0.5, 0, 0.5], ["Mg", "18f", 0.2959, 0, 0], ["Mg", "18h", 0.1656, 0.8344, 0.4864]], "relaxed_in": "r²SCAN", "starting_structure": "a calculated one from the Alexandria database"}, "ground_state": {"method": "r²SCAN", "program": "our DFT code", "energy_above_hull_meV_per_atom": 0, "magnetic_order": "none"}, "notes_on_the_results": {"notes": ["This analysis names no shell of its elements.", "Within 1.5 eV of the Fermi level the density of states, per eV and atom and averaged over about 0.1 eV, is highest (0.63) at the upper end of that range. Within 1.5 eV of the Fermi level it is lowest (0.27) at +0.70 eV.", "The rest of the states lies in shells that aren't named, such as most elements' outer s, or in no orbital, as between the atoms. At the Fermi level it is so large that the named shells are a poor description. Most metals' empty p shells aren't projected on, so their neighbours' counts and shares take in part of that weight."]}, "run_times": {"this_property": ["Our DFT code, r²SCAN single point with density of states (19 atoms, 5×5×5 k-mesh, 9×9×9 k-mesh for the density of states): 84 s on 16 vCPUs (Intel Xeon)."]}}